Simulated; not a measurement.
{"formula": "CuAlSe2", "space_group": "P-4m2", "property": "phonon spectrum", "method": {"name": "harmonic phonons by finite displacements in r²SCAN+rVV10", "program": "The DFT code for the forces and phonopy 4.13 for the dynamical matrices, with our own scripts for the force constants, their interpolation and the sums", "known_error": "In our tests of r²SCAN on insulators without moments, the highest optical frequency at Γ, without any longitudinal shift, was typically 1.3% from the measured one (91 crystals) and the entropy at 298 K 1.2% (62), with nine in ten within about 6 and 4%, but one soft polar mode was 30% too low. Those tests had phonopy's usual interpolation, and not this one, which hasn't been tested against measurement. It's least sure for the softest sound waves, which it can make too stiff or too soft, and so for the displacements, above all in layers, chains or molecules."}, "notes": ["The force constants are from frozen waves at 10 distinct wavevectors, on a superlattice that is at least 15 Å across.", "The LO–TO splitting is from Born charges and ε∞ found by perturbation theory with r²SCAN.", "The optical frequencies at Γ are without the shift of the longitudinal modes.", "The sums over the modes are given whether or not the crystal survives to each temperature, and leave out anharmonicity and thermal expansion.", "An instability between the calculated wavevectors could be missed, as could a weak one to a uniform strain.", "The Debye temperature is that of a Debye spectrum with the same mean frequency, and can lie far from the usual one, which rests on the sound waves.", "The remaining notes are on the crystal's structure and ground state.", "r²SCAN+rVV10 puts Cu's and Ag's filled d levels too high, so such a compound's gap is typically 0.6 to 1.1 eV too narrow, and can close."], "values": {"has_imaginary_modes": false, "highest_frequency_cm-1": 388, "optical_frequencies_at_gamma_cm-1": [50, 50, 150, 168, 168, 205, 295, 295, 377], "highest_longitudinal_frequency_at_gamma_cm-1": 388, "frequencies_at_zone_boundary_cm-1": {"Z": [30, 30, 43, 51, 51, 155, 168, 168, 201, 294, 294, 386], "R": [42, 54, 63, 63, 118, 170, 172, 189, 205, 296, 338, 371], "X": [43, 58, 70, 72, 122, 170, 172, 186, 202, 295, 335, 363], "M": [60, 87, 87, 89, 163, 163, 178, 182, 184, 279, 339, 339], "A": [67, 88, 88, 98, 163, 163, 175, 178, 186, 280, 334, 334]}, "dispersion_cm-1": {"(ζ, 0, 0)": {"ζ = 0": [0, 0, 0, 50, 50, 150, 168, 177, 205, 295, 348, 377], "ζ = 1/8*": [15, 18, 46, 51, 75, 151, 168, 178, 205, 295, 349, 371], "ζ = 1/4*": [29, 37, 54, 71, 110, 155, 169, 181, 203, 295, 345, 364], "ζ = 3/8*": [39, 56, 56, 78, 121, 168, 170, 183, 203, 295, 337, 363], "ζ = 1/2": [43, 58, 70, 72, 122, 170, 172, 186, 202, 295, 335, 363]}, "(ζ, ζ, 0)": {"ζ = 0": [0, 0, 0, 50, 50, 150, 168, 177, 205, 295, 348, 377], "ζ = 1/8*": [22, 42, 52, 72, 80, 148, 172, 176, 204, 299, 349, 362], "ζ = 1/4": [44, 64, 79, 99, 125, 153, 176, 178, 198, 293, 339, 347], "ζ = 3/8*": [59, 74, 87, 102, 152, 161, 179, 182, 188, 280, 337, 341], "ζ = 1/2": [60, 87, 87, 89, 163, 163, 178, 182, 184, 279, 339, 339]}, "(0, 0, ζ)": {"ζ = 0": [0, 0, 0, 50, 50, 151, 168, 168, 205, 295, 295, 388], "ζ = 1/8*": [11, 11, 16, 50, 50, 151, 168, 168, 205, 295, 295, 387], "ζ = 1/4*": [21, 21, 30, 50, 50, 153, 168, 168, 204, 295, 295, 387], "ζ = 3/8*": [28, 28, 40, 51, 51, 154, 168, 168, 202, 294, 294, 386], "ζ = 1/2": [30, 30, 43, 51, 51, 155, 168, 168, 201, 294, 294, 386]}}, "density_of_states": {"bin_width_cm-1": 20, "percent_of_modes": [0, 4, 10, 13, 6, 5, 3, 5, 16, 10, 4, 0, 0, 1, 8, 1, 8, 5, 3, 0]}, "mean_frequency_cm-1": 173, "mean_frequency_by_element_cm-1": {"Cu": 112, "Al": 288, "Se": 146}, "debye_temperature_of_the_mean_frequency_K": 331, "widest_gap_cm-1": 74, "branch_groups": [{"branches": 9, "range_cm-1": [0, 205], "kinetic_energy_percent": {"Se": 61, "Cu": 33}}, {"branches": 3, "range_cm-1": [279, 388], "kinetic_energy_percent": {"Al": 82, "Se": 17}}], "zero_point_energy_meV_per_atom": 32.1, "vibrational_free_energy_meV_per_atom": {"50 K": 31, "100 K": 26, "200 K": 5, "298 K": -27, "600 K": -168, "1000 K": -414}, "vibrational_entropy_J_per_K_mol_atoms": {"50 K": 5.5, "100 K": 13.8, "200 K": 26.8, "298 K": 35.7, "600 K": 52.4, "1000 K": 65.0}, "isochoric_heat_capacity_J_per_K_mol_atoms": {"50 K": 8.5, "100 K": 15.6, "200 K": 21.4, "298 K": 23.2, "600 K": 24.5, "1000 K": 24.8}, "isochoric_specific_heat_at_298_K_J_per_g_K": 0.373, "mean_on_site_force_constant_N_per_m": {"Cu": 60, "Al": 144, "Se": 127}, "rms_displacement_along_one_axis_at_298_K_Å": {"Cu": 0.154, "Al": 0.115, "Se": 0.122}, "rms_displacement_along_one_axis_at_0_K_Å": {"Cu": 0.057, "Al": 0.054, "Se": 0.046}, "rms_displacement_by_axis_at_298_K_Å": {"Cu": {"c": 0.163, "perpendicular to c": 0.149}, "Al": {"c": 0.14, "perpendicular to c": 0.101}, "Se": {"c": 0.129, "perpendicular to c": 0.119}}}, "structure": {"cell": {"a": 3.868, "c": 5.691}, "sites": [["Cu", "1a", 0, 0, 0], ["Al", "1b", 0.5, 0.5, 0], ["Se", "2g", 0, 0.5, 0.2667]], "relaxed_in": "r²SCAN+rVV10", "starting_structure": "a calculated one from the Alexandria database"}, "ground_state": {"method": "r²SCAN+rVV10", "program": "dft", "energy_above_hull_meV_per_atom": 100, "magnetic_order": "none"}, "notes_on_the_results": {"notes": ["For the interpolation, each force constant, apart from the dipoles' part, which is summed by Ewald's method, is shared among its pair's periodic images, with weights that fall as the seventh power of their distance, and the shares are then adjusted to meet Born and Huang's conditions of rotational invariance and zero stress. That leaves the modes at the superlattice's own wavevectors as they were calculated.", "The zone's boundary is listed only where a wave doubles the cell. The softest mode there has 49% of its kinetic energy on Se and 46% on Cu, and moves the atoms mostly perpendicular to c. Cu moves furthest.", "The dispersion's lines are in the reciprocal axes of the conventional cell, and run from Γ up to the wave that doubles the primitive cell. A point with * is interpolated, which is least sure for the lowest branches, and can make a real mode imaginary, or an imaginary one real. At ζ = 0 the longitudinal modes have their shift for that direction.", "The remaining notes are on the crystal's structure and ground state.", "The crystal lies 100 meV per atom above another structure of this formula, a measured one (COD 1542202) in space group I-42d."]}, "run_times": {"this_property": ["r²SCAN+rVV10 single point, 24 runs: from 9 s (4 atoms, 256 k-points) to 25 s (8 atoms, 128 k-points) on 4 vCPUs (AMD EPYC), summing to 7.8 min.", "r²SCAN+rVV10 single point, 22 runs (16 atoms, 64 k-points): 10 to 15 s each on 16 vCPUs (AMD EPYC), summing to 4.9 min.", "r²SCAN DFPT permittivity and Born charges with their ground state (4 atoms, 245 k-points, 700-point k-mesh for the density and further k-points of its own for the field's response): 35 s on 4 vCPUs (AMD EPYC).", "phonopy, phonon spectrum and thermal properties from given force constants (4 atoms): 1 s on 4 vCPUs (Intel Xeon).", "phonopy, phonon spectrum and thermal properties from given force constants (4 atoms): 2 s on 1 vCPU (Intel Xeon).", "phonopy, phonon density of states from given force constants (4 atoms): 1 s on 1 vCPU (Intel Xeon).", "phonopy, phonon dispersion from given force constants (4 atoms): 1 s on 1 vCPU (Intel Xeon).", "Together these used 1.9 vCPU-hours."]}}